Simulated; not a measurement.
{"formula": "Sr2ZrF8", "space_group": "C2/m", "property": "band gap", "method": {"name": "HSE06, without phonons or spin–orbit coupling, but for the values that name the coupling", "program": "dft"}, "notes": ["Coordinates of k are in the reciprocal axes of the conventional cell."], "values": {"band_gap_eV": 7.73, "gap_type": "indirect", "valence_top_at": "Γ", "conduction_bottom_at": "zone-boundary point k = (0, 0, 0.5)", "least_direct_gap_eV": 7.76, "least_direct_gap_at": "Γ", "band_gap_with_spin_orbit_eV": 7.72}, "structure": {"cell": {"a": 15.618, "b": 3.863, "c": 5.097, "beta": 106.52}, "sites": [["Sr", "4i", 0.3292, 0, 0.3217], ["Zr", "2a", 0, 0, 0], ["F", "4i", 0.0889, 0, 0.3816], ["F", "4i", 0.1209, 0, 0.9194], ["F", "4i", 0.2718, 0, 0.7425], ["F", "4i", 0.4844, 0, 0.2061]], "relaxed_in": "r²SCAN", "starting_structure": "a calculated one from the Alexandria database"}, "ground_state": {"method": "r²SCAN", "program": "dft", "energy_above_hull_meV_per_atom": 66, "band_gap_eV": 6.2, "magnetic_order": "none"}, "notes_on_the_results": {"notes": ["The gap with spin–orbit coupling is HSE06's, less the 0.01 eV that the coupling takes from the gap in r²SCAN on this structure."], "on_the_method": {"known_error": "In our tests on 19 halides to which it gave over 6 eV, HSE06 was 2 eV narrower than the measured gap on average."}}, "run_times": {"this_property": ["HSE06 single point with band energies (11 atoms, 36 k-points, bands at 7 k-points): 12 s on 16 vCPUs (AMD EPYC).", "r²SCAN+SOC single point with band energies (11 atoms, 72 k-points, with a search for the band edges over many further k-points): 10 s on 16 vCPUs (AMD EPYC).", "Together these used 5.9 vCPU-minutes.", "Of these, the runs added for a study of the band edges with spin–orbit coupling (methods run: r²SCAN+SOC) used 2.7 vCPU-minutes.", "A calculation may also rest on runs that weren't added for it."]}}